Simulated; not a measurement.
{"formula": "Ni4Pd5Ag", "space_group": "P4/mmm", "property": "orbital make-up of the electronic states", "method": {"name": "r²SCAN, with Löwdin's projections of the states", "program": "our DFT code", "known_error": "In our tests on 61 crystals, our DFT code and VASP agreed within 0.05 eV on a centre and 1 point on a share nine times in ten, but another choice of orbitals often changes a share by 10 to 60% of itself, and typically moves a centre by 0.1 eV, or by 0.3 for an early metal's d and 0.7 for a metal's p."}, "notes": ["Our DFT code projects the states on free atoms' orbitals, made orthogonal by Löwdin's method, and our own script averages over energy, so counts and shares are approximate.", "A shell's centre is the mean energy of the middle 80% of its filled states, over all its element's atoms, and its marks are the means around their 10% and 90% points. Its count includes its share of the bonds, so a formally empty shell has one too.", "Energies are from the Fermi level, and states are counted down to −12 eV. A shell may have gaps between its marks, so its centre is a mean and needn't be a level. Weight in a distant band can pull a mark far out, and the centre too.", "Densities of states are of both spins, and are converged to about 5%, except beside narrow peaks and in dips. Those at the Fermi level are averaged over about 0.1 eV, so beside a steep edge they take in its tail.", "The rest of the states lies in shells that aren't named, such as most elements' outer s, or in no orbital, as between the atoms. Most metals' empty p shells aren't projected on, so their neighbours' counts and shares take in part of that weight.", "The remaining notes are on the crystal's structure and ground state.", "r²SCAN can give a metal moments that are too large, or that the real one lacks, and can choose the wrong order."], "caution": "The crystal's structure or ground state is in some doubt; see the notes after the results.", "values": {"filled_shells": {"Ni 3d": {"electrons_per_atom": 8.7, "centre_eV": -1.97, "lower_mark_eV": -4.1, "upper_mark_eV": -0.5}, "Pd 4d": {"electrons_per_atom": 9.4, "centre_eV": -3.06, "lower_mark_eV": -5.1, "upper_mark_eV": -1.0}, "Ag 4d": {"electrons_per_atom": 9.8, "centre_eV": -4.55, "lower_mark_eV": -5.9, "upper_mark_eV": -2.6}}, "states_at_the_fermi_level_per_eV_per_atom": 1.09, "mean_states_per_eV_per_atom_in_ranges_from_the_fermi_level": {"−1.5 to 0 eV": 1.7, "−0.3 to 0 eV": 1.03, "0 to 0.3 eV": 1.06, "0 to 1.5 eV": 0.54}, "shares_at_the_fermi_level_percent": {"Ni 3d": 58, "Pd 4d": 31, "Ag 4d": 1, "the rest": 10}, "states_at_the_fermi_level_per_eV_per_atom_of_its_element": {"Ni 3d": 1.58, "Pd 4d": 0.68, "Ag 4d": 0.065}}, "structure": {"cell": {"a": 2.73, "c": 18.162}, "sites": [["Ni", "2g", 0, 0, 0.0959], ["Ni", "2g", 0, 0, 0.2886], ["Pd", "1c", 0.5, 0.5, 0], ["Pd", "2h", 0.5, 0.5, 0.1927], ["Pd", "2h", 0.5, 0.5, 0.3829], ["Ag", "1b", 0, 0, 0.5]], "relaxed_in": "r²SCAN", "starting_structure": "a calculated one from the Alexandria database"}, "ground_state": {"method": "r²SCAN", "program": "our DFT code", "energy_above_hull_meV_per_atom": 48, "magnetic_order": "ferromagnetic", "kind_of_order_is_decided_in_this_method": false}, "notes_on_the_results": {"notes": ["Within 1.5 eV of the Fermi level the density of states, per eV and atom and averaged over about 0.1 eV, is highest (2.54) at −1.25 eV. Within 1.5 eV of the Fermi level it is lowest (0.23) at the upper end of that range.", "The remaining notes are on the crystal's structure and ground state.", "The magnetic order is undecided, since the lowest states are too close to rank with confidence."]}, "run_times": {"this_property": ["Our DFT code, r²SCAN single point with density of states (10 atoms, 507 k-points, 2,304-point k-mesh for the density of states, spin-polarised): 39 s on 16 vCPUs (AMD EPYC)."]}}